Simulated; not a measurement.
{"property": "adsorption energy", "adsorbate": "BuSH", "adsorbate_name": "butanethiol", "adsorbate_formula": "C4H10S", "surface": "a free monolayer of MoS₂", "series": ["Adsorption of H2S and the thiols, RSH, on a free monolayer of MoS₂, changing the group R"], "definition": "The energy of the slab with one adsorbate, less those of the relaxed clean slab and the free adsorbate, so that a negative one means binding. It has no zero-point, thermal or spin–orbit term.", "method": "Plane-wave PAW DFT, with a dipole correction and Gaussian smearing of 0.01 eV, extrapolated to none. r²SCAN+rVV10 relaxed the slabs at a cutoff of 570 eV with a shifted 2×2 mesh. rev-vdW-DF2, RPBE-D3, HSE06-D3 and ωB97M-V are self-consistent single points on those structures, at 510 eV (570 for ωB97M-V). D3 is the dftd3 library's, with zero damping for RPBE and Becke–Johnson damping for HSE06. The free adsorbate is in a box, at Γ, relaxed from a conformer that the learned potential OrbMol chose. The DFT code's cutoffs are the middle of a smooth edge, and its single points have its search for lower electronic states. The slab's runs have no spin, and that with the adsorbate was tested for a magnetic state.", "slab": "The sheet has the bulk crystal's lattice, and one atom is held so that it can't drift. Its cell has 32 S and 16 Mo, and one adsorbate on one side, which is 0.72 per nm².", "search": "The learned potential PET-MAD with D3 and another learned potential proposed poses from 240 starts and 48 further moves. DFT took a few steps in 10 trials, and went on to relax 4. The search was for the whole molecule, and didn't look for its reactions, whose products may lie much lower. Starts were put in contact, so a barrier may lie between the gas and a structure here.", "known_errors": "Against 9 measured energies of hydrocarbons, N₂ and CO on graphite or graphene, r²SCAN+rVV10 passed our check. It missed them by 0.01 eV on average (3% of their mean), and changes between like cases by 0.02 eV (7%). The other methods' errors in the energies were 6% in rev-vdW-DF2 and 6% in RPBE-D3. None of those adsorbates had S, so this case counts as unchecked. In 76 adsorptions of molecules on silicon and, less often, its oxide and nitride, mostly weak ones, the mean differences from our values corrected to CCSD(T) were 8% (0.05 eV) for r²SCAN+rVV10, 10% for rev-vdW-DF2, 12% for ωB97M-V, 15% for RPBE-D3 and 17% for HSE06-D3. In 70 random cases, two searches that were at least as thorough as this one differed by over 0.05 eV in five (by up to 1.2 eV, or about 50%), and in a sixth only one of them found a minimum with the molecule whole. So a lower structure is missed in a few per cent or more. In 25 cases, 1.3 to 2 times the area moved the energy by 0.02 eV on average (1%), and 0.19 at most. In 27 cases on nine crystalline faces, a slab half as thick again moved it by 0.01 eV on average (1%) and 0.08 at most, but on rutile TiO₂(110) the thickness moved it by up to 0.3 eV (12%).", "adsorption_energy_eV": {"r²SCAN+rVV10": -0.48, "rev-vdW-DF2": -0.48, "RPBE-D3": -0.54, "HSE06-D3": -0.68, "ωB97M-V": -0.58}, "agreement": "The 5 functionals agree on the sign. They span 0.20 eV, or 42% of r²SCAN+rVV10's value.", "in_r²SCAN+rVV10": {"geometry": {"about": "A bond here is a distance within 0.4 Å of the sum of two covalent radii, or 0.3 Å with H.", "binding": "No atom of it is within bonding distance of the surface, and it has no ordinary hydrogen bond.", "pair_that_comes_nearest_to_a_bond_ang": {"adsorbate H to surface S": 2.86}, "height_of_its_lowest_C_over_the_outermost_S_ang": 3.32, "largest_move_in_the_slab_but_for_H_ang": {"S": 0.01}, "shortest_distance_to_its_periodic_images_ang": 6.43}, "parts_of_the_energy_eV": {"straining_the_slab": 0.0, "straining_the_adsorbate": 0.01, "between_its_periodic_images_without_the_slab": 0.0, "joining_the_two_in_those_shapes": -0.49}, "rVV10's_term_within_the_whole_eV": -0.35, "bader_charges_e": {"net_on_the_adsorbate's_atoms": 0.01}, "dipole_of_the_free_adsorbate_debye": 1.87, "shift_of_the_vacuum_level_on_adsorption_eV": 0.03, "structure": {"about": "In Å, from the slab's nearest atom, with z along the outward normal.", "cell_ang": [[12.693, 0.0, 0.0], [-6.346, 10.992, 0.0], [0.0, 0.0, 24.0]], "adsorbate": ["C -2.00 -3.41 3.59", "C -2.19 -1.90 3.46", "C -0.87 -1.14 3.49", "C -1.06 0.36 3.33", "S 0.48 1.32 3.43", "H -1.36 -3.79 2.80", "H -1.53 -3.66 4.55", "H -2.95 -3.94 3.53", "H -2.83 -1.54 4.27", "H -2.72 -1.67 2.53", "H -0.33 -1.35 4.42", "H -0.22 -1.51 2.68", "H -1.68 0.75 4.13", "H -1.57 0.58 2.39", "H 1.18 0.60 2.53"], "nearest_atoms_of_the_slab": ["S 0.00 0.00 0.00", "S -3.17 0.01 0.01", "S -1.58 -2.74 0.00", "S -1.59 2.75 0.02", "S 3.17 0.01 0.02", "S 1.59 2.75 0.02", "S -4.75 -2.74 0.02", "S 1.58 -2.74 0.01", "S 0.00 -5.49 0.01", "S -3.17 -5.49 0.02"]}}, "orbital_levels_from_the_vacuum_eV": {"about": "A thin slab's edges differ from a thick crystal's, and may be those of either face. An empty level within 1.2 eV of the vacuum is left out.", "r²SCAN+rVV10": {"clean_slab_over_the_whole_zone": {"highest_filled": -6.16, "lowest_empty": -4.4}, "free_adsorbate": {"highest_filled": -5.72}, "clean_slab_on_the_mesh": {"highest_filled": -6.19, "lowest_empty": -4.34}, "with_the_adsorbate_on_the_mesh": {"highest_filled": -5.86, "lowest_empty": -4.37, "shares_of_those_on_the_adsorbate": [0.94, 0.0]}}, "HSE06": {"clean_slab_over_the_whole_zone": {"highest_filled": -6.38, "lowest_empty": -4.23}, "free_adsorbate": {"highest_filled": -6.34}, "clean_slab_on_the_mesh": {"highest_filled": -6.44, "lowest_empty": -4.16}, "with_the_adsorbate_on_the_mesh": {"highest_filled": -6.39, "lowest_empty": -4.22, "shares_of_those_on_the_adsorbate": [0.78, 0.0]}}}, "runs_below": "They are those on the slab with its adsorbate, and any that ran out of memory. The references' had like inputs, and are left out with their warnings. The first steps were stopped after six on purpose, which the DFT code can call a failure.", "run_times": ["relaxations with a learned potential, and not DFT (63 atoms): 13 s on one shared H100.", "search for poses with the learned potential PET-MAD-S 1.6.0 and D3 (63 atoms): 850 s on 16 vCPUs (AMD EPYC).", "r²SCAN+rVV10 first steps from several poses in the DFT code, 3 runs (63 atoms): 271 to 729 s each on 8 vCPUs (AMD EPYC).", "r²SCAN+rVV10 relaxation, 4 runs (63 atoms): 65 to 415 s each on 8 vCPUs (Intel Xeon).", "r²SCAN+rVV10 single point, 2 runs (63 atoms): 537 to 672 s each on 8 vCPUs (AMD EPYC).", "rev-vdW-DF2 and RPBE single points (63 atoms): 54 s on 8 vCPUs (AMD EPYC).", "HSE06 single point (63 atoms): 870 s on 8 vCPUs (AMD EPYC).", "run in the DFT code that needed more memory: 1,815 s on 8 vCPUs (AMD EPYC).", "ωB97M-V single point (63 atoms): 3,182 s on 16 vCPUs (Intel Xeon)."]}